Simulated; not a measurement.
{"formula": "Sc2ReSi2", "space_group": "P4/mbm", "property": "Bader charges", "method": {"name": "r²SCAN, with Bader's analysis of the density", "program": "our DFT code", "known_error": "In our tests on over 100 crystals, our DFT code's and VASP's mean charges of an element differed by 0.01 e in the median, and by about 0.3 e at most, in perchlorates, where our DFT code's match a calculation with all the electrons."}, "notes": ["A Bader charge is not an oxidation state: in a salt it's usually smaller, and in an alloy it also counts how the atoms share the space.", "Our own script averages the atoms' charges, and gives any maximum of the density on a bond between two like atoms of a non-metal or metalloid to those atoms.", "Electrons between the atoms, as in an electride, count as an atom's unless the density has a maximum there.", "The values leave out spin–orbit coupling."], "structure": {"cell": {"a": 6.529, "c": 3.878}, "sites": [["Sc", "4g", 0.176, 0.676, 0], ["Re", "2b", 0, 0, 0.5], ["Si", "4h", 0.3704, 0.8704, 0.5]], "relaxed_in": "r²SCAN", "starting_structure": "a calculated one from the Alexandria database"}, "values": {"mean_charges_e": {"Sc": 1.54, "Re": -0.99, "Si": -1.05}, "mean_basin_volumes_Å3": {"Sc": 10.4, "Re": 24.2, "Si": 18.9}}, "ground_state": {"method": "r²SCAN", "program": "our DFT code", "energy_above_hull_meV_per_atom": 6, "magnetic_order": "none"}, "run_times": {"this_property": ["Our DFT code, r²SCAN single point with Bader charges (10 atoms, 512 k-points): 30 s on 4 vCPUs (Intel Xeon)."]}}